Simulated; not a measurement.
{"formula": "SrAs", "space_group": "P-62m", "property": "shifts of the vibrations at Γ with pressure", "method": {"name": "harmonic modes at Γ, from force constants by displacements in r²SCAN+rVV10, in cells with 1% less and more volume, with the shape and atoms relaxed", "program": "The DFT code, with our own scripts for the modes and their slopes", "known_error": "In our tests on 14 insulators without moments, half of 62 measured slopes, all under 10 cm⁻¹ per GPa, were met within 0.4, and nine in ten within 1.1."}, "notes": ["A Grüneisen parameter is −d ln ν/d ln V, and a slope is that times the frequency over the bulk modulus, both at zero pressure and 0 K.", "In our tests, two codes' Grüneisen parameters differed by up to 0.15 for lines above 170 cm⁻¹, and mostly by up to 0.4 for those from 90 to 150, and none under 90 was compared. For a line near 90 cm⁻¹ that pressure softens fast, they were −5.9 and −4.4.", "Polar modes are taken at their transverse frequencies."], "caution": "The crystal's structure or ground state is in some doubt; see the notes after the results.", "structure": {"cell": {"a": 8.268, "c": 6.188}, "sites": [["Sr", "3f", 0.3116, 0, 0], ["Sr", "3g", 0.646, 0, 0.5], ["As", "2e", 0, 0, 0.298], ["As", "4h", "1/3", "2/3", 0.2076]], "relaxed_in": "r²SCAN+rVV10", "starting_structure": "a calculated one from the Materials Project"}, "values": {"highest_mode_slope_cm-1_per_GPa": 6.2, "highest_mode_gruneisen_parameter": 1.15, "least_gruneisen_parameter_of_modes_from_50_cm-1": 0.2, "modes": [{"frequency_cm-1": 91, "symmetry": "A1″", "allowed_in": "neither Raman nor infrared", "gruneisen_parameter": 1.8, "slope_cm-1_per_GPa": 3.7, "kinetic_energy_and_motion": "As 100%; shifts As₂ groups"}, {"frequency_cm-1": 94, "symmetry": "E″", "allowed_in": "Raman", "gruneisen_parameter": 0.2, "slope_cm-1_per_GPa": 0.4, "kinetic_energy_and_motion": "Sr 55%, As 45%"}, {"frequency_cm-1": 94, "symmetry": "A2″", "allowed_in": "infrared", "gruneisen_parameter": 1.6, "slope_cm-1_per_GPa": 3.4, "kinetic_energy_and_motion": "As 98%; shifts As₂ groups"}, {"frequency_cm-1": 98, "symmetry": "A2′", "allowed_in": "neither Raman nor infrared", "gruneisen_parameter": 1.2, "slope_cm-1_per_GPa": 2.6, "kinetic_energy_and_motion": "Sr 92%"}, {"frequency_cm-1": 99, "symmetry": "E″", "allowed_in": "Raman", "gruneisen_parameter": 0.9, "slope_cm-1_per_GPa": 2.0, "kinetic_energy_and_motion": "Sr 62%, As 38%"}, {"frequency_cm-1": 101, "symmetry": "E′", "allowed_in": "Raman and infrared", "gruneisen_parameter": 0.7, "slope_cm-1_per_GPa": 1.6, "kinetic_energy_and_motion": "Sr 52%, As 48%"}, {"frequency_cm-1": 102, "symmetry": "A1′", "allowed_in": "Raman", "gruneisen_parameter": 1.3, "slope_cm-1_per_GPa": 3.0, "kinetic_energy_and_motion": "Sr 95%"}, {"frequency_cm-1": 105, "symmetry": "E′", "allowed_in": "Raman and infrared", "gruneisen_parameter": 1.0, "slope_cm-1_per_GPa": 2.3, "kinetic_energy_and_motion": "Sr 70%, As 30%"}, {"frequency_cm-1": 111, "symmetry": "E″", "allowed_in": "Raman", "gruneisen_parameter": 1.3, "slope_cm-1_per_GPa": 3.2, "kinetic_energy_and_motion": "As 81%, Sr 19%; turns As₂ groups"}, {"frequency_cm-1": 119, "symmetry": "E′", "allowed_in": "Raman and infrared", "gruneisen_parameter": 1.9, "slope_cm-1_per_GPa": 5.0, "kinetic_energy_and_motion": "Sr 88%"}, {"frequency_cm-1": 127, "symmetry": "A2″", "allowed_in": "infrared", "gruneisen_parameter": 1.8, "slope_cm-1_per_GPa": 5.0, "kinetic_energy_and_motion": "As 53%, Sr 47%"}, {"frequency_cm-1": 129, "symmetry": "E″", "allowed_in": "Raman", "gruneisen_parameter": 1.8, "slope_cm-1_per_GPa": 5.2, "kinetic_energy_and_motion": "As 77%, Sr 23%; turns As₂ groups"}, {"frequency_cm-1": 139, "symmetry": "E″", "allowed_in": "Raman", "gruneisen_parameter": 1.7, "slope_cm-1_per_GPa": 5.2, "kinetic_energy_and_motion": "As 59%, Sr 41%; turns As₂ groups"}, {"frequency_cm-1": 150, "symmetry": "E′", "allowed_in": "Raman and infrared", "gruneisen_parameter": 1.7, "slope_cm-1_per_GPa": 5.8, "kinetic_energy_and_motion": "As 62%, Sr 38%; shifts As₂ groups"}, {"frequency_cm-1": 151, "symmetry": "A2″", "allowed_in": "infrared", "gruneisen_parameter": 1.1, "slope_cm-1_per_GPa": 3.8, "kinetic_energy_and_motion": "Sr 97%"}, {"frequency_cm-1": 152, "symmetry": "A1′", "allowed_in": "Raman", "gruneisen_parameter": 1.1, "slope_cm-1_per_GPa": 3.9, "kinetic_energy_and_motion": "Sr 99%"}, {"frequency_cm-1": 153, "symmetry": "A2′", "allowed_in": "neither Raman nor infrared", "gruneisen_parameter": 1.2, "slope_cm-1_per_GPa": 4.0, "kinetic_energy_and_motion": "Sr 100%"}, {"frequency_cm-1": 160, "symmetry": "E′", "allowed_in": "Raman and infrared", "gruneisen_parameter": 1.8, "slope_cm-1_per_GPa": 6.3, "kinetic_energy_and_motion": "As 54%, Sr 46%"}, {"frequency_cm-1": 166, "symmetry": "E′", "allowed_in": "Raman and infrared", "gruneisen_parameter": 1.6, "slope_cm-1_per_GPa": 5.9, "kinetic_energy_and_motion": "Sr 51%, As 49%"}, {"frequency_cm-1": 208, "symmetry": "A1′", "allowed_in": "Raman", "gruneisen_parameter": 0.85, "slope_cm-1_per_GPa": 4.0, "kinetic_energy_and_motion": "As 98%; stretches As–As"}, {"frequency_cm-1": 208, "symmetry": "A2′", "allowed_in": "neither Raman nor infrared", "gruneisen_parameter": 1.01, "slope_cm-1_per_GPa": 4.7, "kinetic_energy_and_motion": "As 92%; stretches As–As"}, {"frequency_cm-1": 240, "symmetry": "A1′", "allowed_in": "Raman", "gruneisen_parameter": 1.15, "slope_cm-1_per_GPa": 6.2, "kinetic_energy_and_motion": "As 96%; stretches As–As"}], "bulk_modulus_GPa": 45, "percent_change_of_axes_for_1_percent_of_volume": {"a": 0.32, "c": 0.36}}, "ground_state": {"method": "r²SCAN+rVV10", "program": "dft", "energy_above_hull_meV_per_atom": 0, "magnetic_order": "none"}, "notes_on_the_results": {"notes": ["A separate calculation of its harmonic spectrum, by frozen waves, found no imaginary mode at its own wavevectors.", "The remaining notes are on the crystal's structure and ground state.", "In r²SCAN+rVV10, a gap as narrow as this crystal's is often half the real one, or less."]}, "run_times": {"this_property": ["r²SCAN+rVV10 relaxation in a fixed cell, 5 runs (12 atoms, 150 k-points): from 8 s (1 step) to 37 s (3 steps) on 16 vCPUs (AMD EPYC), summing to 93 s.", "r²SCAN+rVV10 finite-difference Γ-point phonons with their ground state, 3 runs (12 atoms, 80 k-points): 64 to 68 s each on 16 vCPUs (AMD EPYC), summing to 3.3 min.", "Together these used 78 vCPU-minutes."]}}